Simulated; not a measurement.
{"formula": "K3Cu2NiF9", "space_group": "C2", "property": "Bader charges", "method": {"name": "r²SCAN+U (U = 3 eV on Cu and 2.4 eV on Ni), with Bader's analysis of the density", "program": "our DFT code", "known_error": "In our tests on over 100 crystals, our DFT code's and VASP's mean charges of an element differed by 0.01 e in the median, and by about 0.3 e at most, in perchlorates, where our DFT code's match a calculation with all the electrons."}, "notes": ["A Bader charge is not an oxidation state: in a salt it's usually smaller, and in an alloy it also counts how the atoms share the space.", "Our own script averages the atoms' charges, and gives any maximum of the density on a bond between two like atoms of a non-metal or metalloid to those atoms.", "The remaining notes are on the crystal's structure and ground state.", "In our tests on five chlorides and bromides, the gap in r²SCAN with a U was up to 1.5 eV too narrow. We have tested no fluoride, whose gap may be several eV too narrow.", "r²SCAN+U can choose the wrong magnetic order, or give one to a crystal that really has none.", "Where Cu is beyond divalent, the gap and the moments can be false: r²SCAN with a U gave both to LaCuO₃, whose films are paramagnetic metals (Wang et al., arXiv:2504.07369, 2025).", "With a U, an order of the d orbitals can distort a crystal far more than it really does."], "caution": "The crystal's structure or ground state is in some doubt; see the notes after the results.", "structure": {"cell": {"a": 9.786, "b": 5.747, "c": 6.987, "beta": 90.95}, "sites": [["K", "2a", 0, 0, 0], ["K", "4c", 0.1674, 0.5155, 0.6661], ["Cu", "4c", 0.1647, 0.5045, 0.169], ["Ni", "2b", 0, 0.0216, 0.5], ["F", "2a", 0, 0.4864, 0], ["F", "4c", 0.0786, 0.7826, 0.3344], ["F", "4c", 0.0847, 0.2765, 0.3346], ["F", "4c", 0.1696, 0.0204, 0.6647], ["F", "4c", 0.243, 0.7218, 0.0013]], "relaxed_in": "r²SCAN+U (U = 3 eV on Cu and 2.4 eV on Ni)", "starting_structure": "a calculated one from the Alexandria database"}, "values": {"mean_charges_e": {"K": 0.9, "Cu": 1.44, "Ni": 1.49, "F": -0.79}, "mean_basin_volumes_Å3": {"K": 17.4, "Cu": 8.6, "Ni": 8.5, "F": 13.2}}, "ground_state": {"method": "r²SCAN+U", "program": "our DFT code", "energy_above_hull_meV_per_atom": 10, "magnetic_order": "antiferromagnetic"}, "notes_on_the_results": {"notes": ["The remaining notes are on the crystal's structure and ground state.", "The crystal's relaxation began in space group P-3m1 with 15 atoms in the primitive cell, and didn't keep that symmetry.", "In rougher runs, whose k-points may differ, another magnetic order lies only 2.5 meV per Cu or Ni atom above the one that is given, and has a gap in r²SCAN+U that is about 0.3 eV narrower."]}, "run_times": {"this_property": ["Our DFT code, r²SCAN+U single point with Bader charges (30 atoms, 96 k-points, spin-polarised): 78 s on 16 vCPUs (Intel Xeon)."]}}